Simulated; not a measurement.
{"material": "amorphous Y₀.₉Be₀.₁O₁.₄₅ on GaN", "family": "amorphous insulators on GaN and silicon carbide", "design": {"channel": "GaN", "host": "Y", "guest": "Be", "share": 0.1, "nitrogen": 0}, "what": "one cell of amorphous Y₀.₉Be₀.₁O₁.₄₅", "formula": "Be4Y36O58", "method": "Quenched from the melt with the learned potential PET-MAD, which also gave the vibrations, and relaxed with its cell in r²SCAN (our DFT code). The gap with vibrations is from one snapshot, so its difference from the gap at rest is noisy. A gap is at Γ. It passes over one filled level for every 20 anions, and up to as many empty ones that are spread over fewer than ten atoms. The optical permittivity is from r²SCAN in VASP.", "check_against_measurements": {"summary": "Barriers for holes were compared with 18 photoemission values from three groups, mostly of simple oxides on GaN. A change of insulator within one group's values was 0.63 eV off, against 1.03 eV for predicting no change, but among the metal oxides alone it was hardly better than predicting no change. Barriers for electrons failed the same check (1.6 eV off, no better than no change), and oxynitrides, the interface's own dipole and the other properties are unchecked.", "properties": {"barrier for holes": {"bar": "missed, with an error in a change of 0.63 eV, where 0.5 was allowed and predicting no change gives 1.03", "least_change_taken_as_resolved": "0.65 eV"}}, "failed": {"barrier for electrons": "an error in a change of 1.63 eV, against a bar of 0.50 and 1.60 for predicting no change"}}, "known_limit": "Against 12 measured cases on GaN and SiC, ten of this method's conduction edges were within about 0.8 eV, as often high as low. MgO's was about 3 eV too low, and that of an oxide of Al and Ti 1.5 eV too high. So a change in the barrier for electrons between insulators was no better than predicting none.", "caveats": ["By our own rule, a cell is partly crystallised if its cations' strongest Bragg peak is over half a perfect crystal's. Glassy ones have 0.15 to 0.4 of it, and some lie between.", "The hybrid's gaps of these glasses can miss those of real films by about 2 eV either way. Silica's is 9.9 eV against a measured 8.9 (Afanas'ev and Stesmans, 2000), and MgO's barriers on GaN are 2.3 eV for holes and 0.1 for electrons, against a measured 1.2 and 2.8 (Supardan and colleagues, 2019)."], "quench_ps": 14.4, "partly_crystallised": false, "density_g_cm3": 4.872, "optical_permittivity_zz": 3.76, "gap_ev": {"r2scan": 4.227, "hse06": 5.212, "dielectric_dependent_pbe0": 6.089, "dielectric_dependent_pbe0_with_vibrations": 5.788}, "cations": {"Be": {"anions_around": 3.25, "median_bond_angstrom": 1.571}, "Y": {"anions_around": 6.361, "median_bond_angstrom": 2.28}}, "largest_force_left_ev_angstrom": 0.028, "structure_from_learned_potential": {"lattice_angstrom": [[11.252, 0.0, 0.0], [0.0, 11.252, 0.0], [0.0, 0.0, 11.252]], "sites_fractional": [["O", 0.3357, 0.2726, 0.3762], ["Y", 0.8474, 0.9981, 0.9967], ["O", 0.2265, 0.7837, 0.3841], ["O", 0.3222, 0.0144, 0.411], ["Y", 0.4641, 0.2558, 0.2319], ["Y", 0.6836, 0.8085, 0.702], ["O", 0.3398, 0.3143, 0.6298], ["Y", 0.1766, 0.4834, 0.7253], ["O", 0.9417, 0.9117, 0.1479], ["O", 0.5475, 0.4017, 0.3454], ["Y", 0.677, 0.2947, 0.4426], ["O", 0.7346, 0.5971, 0.3002], ["Y", 0.2229, 0.1771, 0.7399], ["O", 0.0665, 0.7788, 0.5909], ["O", 0.2853, 0.8186, 0.6761], ["Y", 0.1117, 0.8489, 0.2318], ["Y", 0.5474, 0.7726, 0.0114], ["Y", 0.9869, 0.7119, 0.9035], ["O", 0.8421, 0.2208, 0.3775], ["Y", 0.1785, 0.9539, 0.548], ["O", 0.0244, 0.3531, 0.0489], ["O", 0.7793, 0.124, 0.1446], ["Y", 0.9023, 0.0486, 0.2931], ["Be", 0.8287, 0.5112, 0.3564], ["O", 0.5924, 0.9808, 0.7545], ["O", 0.1999, 0.0177, 0.167], ["O", 0.3636, 0.5186, 0.8102], ["O", 0.7851, 0.4593, 0.4814], ["O", 0.2882, 0.0832, 0.9033], ["Y", 0.6289, 0.6162, 0.4668], ["Y", 0.1371, 0.1825, 0.0403], ["O", 0.7064, 0.443, 0.7772], ["Y", 0.1153, 0.6293, 0.4514], ["O", 0.4247, 0.6028, 0.0577], ["O", 0.9137, 0.6224, 0.0614], ["O", 0.783, 0.691, 0.5676], ["O", 0.0301, 0.483, 0.5827], ["O", 0.9594, 0.8963, 0.8702], ["O", 0.7853, 0.3502, 0.0102], ["Y", 0.3615, 0.0114, 0.0716], ["Y", 0.8959, 0.8338, 0.49], ["Y", 0.359, 0.4622, 0.438], ["Be", 0.0828, 0.4215, 0.9407], ["O", 0.7617, 0.1417, 0.8722], ["O", 0.5274, 0.7485, 0.8135], ["O", 0.8012, 0.9441, 0.6144], ["Y", 0.4144, 0.6626, 0.6727], ["O", 0.5688, 0.1412, 0.3602], ["Y", 0.4057, 0.9412, 0.7844], ["Y", 0.9071, 0.282, 0.8532], ["O", 0.0391, 0.9637, 0.398], ["O", 0.4652, 0.6321, 0.3489], ["O", 0.1457, 0.3224, 0.8508], ["O", 0.0009, 0.1159, 0.9144], ["O", 0.1221, 0.1853, 0.5059], ["O", 0.9814, 0.7103, 0.3207], ["O", 0.9754, 0.4808, 0.8444], ["Y", 0.4098, 0.8208, 0.3786], ["Y", 0.8491, 0.5287, 0.6689], ["O", 0.3384, 0.0546, 0.6473], ["O", 0.2636, 0.5759, 0.5726], ["O", 0.1491, 0.6726, 0.7969], ["Be", 0.1621, 0.7563, 0.6884], ["O", 0.702, 0.8831, 0.0676], ["O", 0.5932, 0.2292, 0.6036], ["Y", 0.4219, 0.1584, 0.5138], ["O", 0.5249, 0.1133, 0.1042], ["Y", 0.6284, 0.232, 0.9865], ["Y", 0.9751, 0.3069, 0.5019], ["O", 0.4772, 0.8782, 0.2005], ["Y", 0.2763, 0.6776, 0.9604], ["O", 0.5344, 0.7736, 0.55], ["O", 0.9323, 0.4506, 0.2919], ["O", 0.8152, 0.6772, 0.8121], ["Y", 0.1933, 0.1471, 0.3288], ["O", 0.1986, 0.5122, 0.3216], ["Y", 0.8835, 0.3023, 0.1754], ["O", 0.138, 0.723, 0.084], ["Y", 0.5556, 0.5433, 0.1974], ["O", 0.1839, 0.5032, 0.9952], ["O", 0.0979, 0.0283, 0.7121], ["O", 0.3012, 0.2554, 0.1166], ["O", 0.5347, 0.3771, 0.0974], ["O", 0.5089, 0.5159, 0.5778], ["Y", 0.5148, 0.3793, 0.7176], ["Y", 0.7691, 0.5339, 0.9461], ["Y", 0.3686, 0.4057, 0.9864], ["Y", 0.7267, 0.1044, 0.6864], ["O", 0.7728, 0.8976, 0.3332], ["Be", 0.0259, 0.0066, 0.8227], ["O", 0.8742, 0.2603, 0.661], ["O", 0.6699, 0.6385, 0.0727], ["O", 0.0327, 0.1818, 0.2163], ["Y", 0.8182, 0.7452, 0.1884], ["Y", 0.0759, 0.5407, 0.1655], ["O", 0.3718, 0.8534, 0.9633], ["Y", 0.631, 0.999, 0.2256], ["O", 0.4795, 0.2865, 0.8788]]}, "structure_after_r2scan": {"lattice_angstrom": [[11.257, 0.11, -0.166], [0.11, 11.282, 0.004], [-0.166, 0.004, 11.18]], "sites_fractional": [["O", 0.3364, 0.276, 0.3817], ["Y", 0.8446, 0.9983, 0.9951], ["O", 0.2289, 0.7857, 0.3883], ["O", 0.3252, 0.0156, 0.4113], ["Y", 0.4629, 0.2543, 0.2375], ["Y", 0.6842, 0.809, 0.7002], ["O", 0.3293, 0.3174, 0.6439], ["Y", 0.1936, 0.4725, 0.7176], ["O", 0.9412, 0.9142, 0.1474], ["O", 0.5503, 0.4027, 0.3488], ["Y", 0.6789, 0.2934, 0.4496], ["O", 0.7379, 0.5978, 0.3014], ["Y", 0.2072, 0.1712, 0.7367], ["O", 0.0681, 0.7755, 0.5869], ["O", 0.2856, 0.8146, 0.6805], ["Y", 0.1121, 0.8493, 0.2306], ["Y", 0.5477, 0.7735, 0.0127], ["Y", 0.9877, 0.7111, 0.9017], ["O", 0.8419, 0.2248, 0.3726], ["Y", 0.1808, 0.9471, 0.5454], ["O", 0.0248, 0.3556, 0.0486], ["O", 0.776, 0.1269, 0.1417], ["Y", 0.9032, 0.0509, 0.2917], ["Be", 0.8324, 0.5105, 0.3588], ["O", 0.5891, 0.9817, 0.7494], ["O", 0.1997, 0.0171, 0.167], ["O", 0.3708, 0.5201, 0.8109], ["O", 0.7891, 0.4576, 0.4822], ["O", 0.283, 0.0838, 0.9037], ["Y", 0.6318, 0.6118, 0.4672], ["Y", 0.1349, 0.1834, 0.0374], ["O", 0.712, 0.4411, 0.7742], ["Y", 0.1143, 0.6281, 0.4501], ["O", 0.4264, 0.601, 0.057], ["O", 0.9142, 0.6258, 0.0604], ["O", 0.7858, 0.6923, 0.5655], ["O", 0.0346, 0.4818, 0.5831], ["O", 0.9521, 0.8957, 0.8675], ["O", 0.7821, 0.3541, 0.0134], ["Y", 0.3595, 0.0104, 0.0735], ["Y", 0.8952, 0.8362, 0.492], ["Y", 0.3636, 0.4698, 0.4308], ["Be", 0.0794, 0.4227, 0.936], ["O", 0.7572, 0.145, 0.8724], ["O", 0.5304, 0.7523, 0.8138], ["O", 0.7971, 0.944, 0.6136], ["Y", 0.4188, 0.6623, 0.6731], ["O", 0.5715, 0.1405, 0.3663], ["Y", 0.4044, 0.9409, 0.7862], ["Y", 0.8979, 0.2855, 0.8509], ["O", 0.0399, 0.9618, 0.3971], ["O", 0.4676, 0.6324, 0.3454], ["O", 0.1407, 0.3219, 0.8484], ["O", 0.9984, 0.1155, 0.9072], ["O", 0.123, 0.186, 0.5066], ["O", 0.9853, 0.7107, 0.3141], ["O", 0.9657, 0.4813, 0.8488], ["Y", 0.4121, 0.8212, 0.3788], ["Y", 0.8545, 0.5299, 0.6701], ["O", 0.331, 0.0538, 0.6484], ["O", 0.2689, 0.5762, 0.569], ["O", 0.147, 0.6677, 0.7944], ["Be", 0.1627, 0.7521, 0.6886], ["O", 0.7009, 0.8853, 0.0665], ["O", 0.588, 0.2315, 0.6074], ["Y", 0.4182, 0.1604, 0.5224], ["O", 0.5213, 0.1132, 0.1075], ["Y", 0.631, 0.2304, 0.997], ["Y", 0.9738, 0.3099, 0.5002], ["O", 0.4805, 0.8784, 0.202], ["Y", 0.2758, 0.6772, 0.9589], ["O", 0.5349, 0.7705, 0.5493], ["O", 0.9393, 0.4512, 0.2981], ["O", 0.8129, 0.6788, 0.8101], ["Y", 0.1947, 0.1485, 0.3297], ["O", 0.2032, 0.5191, 0.3169], ["Y", 0.8863, 0.3059, 0.1775], ["O", 0.1372, 0.7238, 0.08], ["Y", 0.5598, 0.542, 0.196], ["O", 0.1838, 0.5028, 0.9912], ["O", 0.0927, 0.017, 0.7087], ["O", 0.2991, 0.2544, 0.1186], ["O", 0.5322, 0.3738, 0.1047], ["O", 0.5124, 0.5146, 0.5786], ["Y", 0.5165, 0.3803, 0.7228], ["Y", 0.7708, 0.5367, 0.9441], ["Y", 0.3686, 0.4029, 0.988], ["Y", 0.7222, 0.1028, 0.6872], ["O", 0.7773, 0.8993, 0.3322], ["Be", 0.0197, 0.0032, 0.819], ["O", 0.8701, 0.2588, 0.6553], ["O", 0.6715, 0.6384, 0.0733], ["O", 0.0321, 0.1798, 0.2143], ["Y", 0.8197, 0.7459, 0.188], ["Y", 0.0771, 0.5419, 0.1614], ["O", 0.3694, 0.8526, 0.9632], ["Y", 0.6312, 0.9993, 0.228], ["O", 0.4839, 0.2885, 0.8836]]}, "run_times": ["r²SCAN and HSE06 on the channel's crystal in our DFT code (4 atoms): 11 s on 16 vCPUs (Intel Xeon).", "melt, quench and vibrations of the glass with PET-MAD, 6 runs (98 atoms): 965 to 1,027 s each on 4 vCPUs (Intel Xeon).", "r²SCAN relaxation of the glass in our DFT code, 6 runs (98 atoms): 163 to 1,321 s each on 16 vCPUs (AMD EPYC, Intel Xeon).", "levels of the glass in our DFT code, once with HSE06 and twice with dielectric-dependent PBE0, 6 runs (98 atoms): 182 to 1,162 s each on 16 vCPUs (AMD EPYC, Intel Xeon).", "melt and quench of the insulator on the channel with PET-MAD, 10 runs (280 atoms): 864 to 1,283 s each on 16 vCPUs (AMD EPYC, Intel Xeon).", "r²SCAN relaxation of the stack in our DFT code, 10 runs (370 atoms): 314 to 1,028 s each on 16 vCPUs (AMD EPYC, Intel Xeon)."]}